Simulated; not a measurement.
{"series": "Core levels after adsorption of the compounds MF4 on bare C54-TiSi₂(001)", "what_changes": "the central atom M", "about": "These values are gathered from the members' own records, and the series may have further members that aren't given here. A pair of members is compared in the methods that have both. The methods disagree on it if two put it in opposite orders, each by more than any stated margin, and it's otherwise too close to tell if one is within that margin. Signs are counted likewise. A percentage is null where the mean size is within the margin. Agreement between methods doesn't show that they're right.", "quantities": [{"quantity": "shift of the named atom's line from the free molecule's, in eV", "methods_and_checks": ["Plane-wave PAW DFT in VASP 6.6.1, as the difference of total energies with and without a core hole, corrected on a surface for the hole's periodic images. Each functional takes the same structure, which r²SCAN+rVV10 in our DFT code relaxed, mostly from a learned potential's proposal. Each element's binding energies are tied to one measured line, so the functionals' agreement on their size shows little, and it's their changes between members that test them. The runs have a frozen core, and on our test molecules r²SCAN's 2p shifts of Al, Si, P and S were on average 6 to 7% larger than all-electron PySCF's, by up to 0.6 eV, and some metals' were off by as large a share or more. A small shift whose initial- and final-state parts nearly cancel can be off by a larger one. A member with unlike atoms of an element gives the sort that its note names. Unless the quantity names an element, that atom can be of another element from one member to the next, as the one that binds comes first. Outside metals each face has its own zero, its vacuum level, so a change of binding energy between faces includes that of their potentials, and spectra wouldn't show it as it stands. Members can differ in their site and coverage, and their own records have the known errors."], "members": [{"member": "SiF4", "note": "2p3/2 of Si in SiF4, bonded to 4 F, and to Si of the surface; counted from free SiF4's Si bonded to 4 F; its sort is unchecked against measurements", "r²SCAN": -5.25, "RPBE": -5.19, "PBEsol": -5.1}, {"member": "TiF4", "note": "2p3/2 of Ti in TiF4, bonded to 4 F, and to 2 Si of the surface; counted from free TiF4's Ti bonded to 4 F; its own record has a doubt; its sort is unchecked against measurements. The runs have no spin, and for such a Ti cases with and without spin compare poorly.", "RPBE": -7.68, "PBEsol": -7.54}]}, {"quantity": "F 1s binding energy from the Fermi level, in eV", "methods_and_checks": ["Plane-wave PAW DFT in VASP 6.6.1, as the difference of total energies with and without a core hole, corrected on a surface for the hole's periodic images. Each functional takes the same structure, which r²SCAN+rVV10 in our DFT code relaxed, mostly from a learned potential's proposal. Each element's binding energies are tied to one measured line, so the functionals' agreement on their size shows little, and it's their changes between members that test them. The runs have a frozen core, and on our test molecules r²SCAN's 2p shifts of Al, Si, P and S were on average 6 to 7% larger than all-electron PySCF's, by up to 0.6 eV, and some metals' were off by as large a share or more. A small shift whose initial- and final-state parts nearly cancel can be off by a larger one. A member with unlike atoms of an element gives the sort that its note names. Unless the quantity names an element, that atom can be of another element from one member to the next, as the one that binds comes first. Outside metals each face has its own zero, its vacuum level, so a change of binding energy between faces includes that of their potentials, and spectra wouldn't show it as it stands. Members can differ in their site and coverage, and their own records have the known errors."], "members": [{"member": "SiF4", "note": "1s of F in SiF4, bonded to Si, and to Ti of the surface; its sort is unchecked against measurements", "r²SCAN": 685.82, "RPBE": 685.65, "PBEsol": 685.76}, {"member": "TiF4", "note": "1s of F in TiF4, bonded to Ti, and to Ti of the surface; its sort is unchecked against measurements", "r²SCAN": 684.8, "RPBE": 684.69, "PBEsol": 684.81}], "agreement": {"margin": 0.1, "all methods": {"on_each_member's_sign": {"agree": 2, "disagree": 0}, "on_each_pair's_order": {"agree": 1, "disagree": 0}}, "RPBE against r²SCAN": {"on_each_member's_sign": {"agree": 2, "disagree": 0}, "on_each_pair's_order": {"agree": 1, "disagree": 0}, "mean_difference": -0.14, "mean_absolute_difference_as_percent_of_the_mean_size": 0.0, "mean_absolute_difference_in_changes_between_members_as_percent_of_their_mean_size": 5.9}, "PBEsol against r²SCAN": {"on_each_member's_sign": {"agree": 2, "disagree": 0}, "on_each_pair's_order": {"agree": 1, "disagree": 0}, "mean_difference": -0.025, "mean_absolute_difference_as_percent_of_the_mean_size": 0.0, "mean_absolute_difference_in_changes_between_members_as_percent_of_their_mean_size": 6.9}}}, {"quantity": "shift from the substrate's own line, of a surface atom that the species has changed, in eV", "methods_and_checks": ["Plane-wave PAW DFT in VASP 6.6.1, as the difference of total energies with and without a core hole, corrected on a surface for the hole's periodic images. Each functional takes the same structure, which r²SCAN+rVV10 in our DFT code relaxed, mostly from a learned potential's proposal. Each element's binding energies are tied to one measured line, so the functionals' agreement on their size shows little, and it's their changes between members that test them. The runs have a frozen core, and on our test molecules r²SCAN's 2p shifts of Al, Si, P and S were on average 6 to 7% larger than all-electron PySCF's, by up to 0.6 eV, and some metals' were off by as large a share or more. A small shift whose initial- and final-state parts nearly cancel can be off by a larger one. A member with unlike atoms of an element gives the sort that its note names. Unless the quantity names an element, that atom can be of another element from one member to the next, as the one that binds comes first. Outside metals each face has its own zero, its vacuum level, so a change of binding energy between faces includes that of their potentials, and spectra wouldn't show it as it stands. Members can differ in their site and coverage, and their own records have the known errors."], "members": [{"member": "SiF4", "note": "2p3/2 of surface Ti bonded to 7 Si, and to F of the species; its sort is unchecked against measurements", "r²SCAN": 0.77, "RPBE": 0.72, "PBEsol": 0.73}, {"member": "TiF4", "note": "2p3/2 of surface Ti bonded to 8 Si, and to F of the species; its sort is unchecked against measurements", "r²SCAN": 0.93, "RPBE": 0.86, "PBEsol": 0.86}], "agreement": {"margin": 0.1, "all methods": {"on_each_member's_sign": {"agree": 2, "disagree": 0}, "on_each_pair's_order": {"agree": 1, "disagree": 0}}, "RPBE against r²SCAN": {"on_each_member's_sign": {"agree": 2, "disagree": 0}, "on_each_pair's_order": {"agree": 1, "disagree": 0}, "mean_difference": -0.06, "mean_absolute_difference_as_percent_of_the_mean_size": 7.1, "mean_absolute_difference_in_changes_between_members_as_percent_of_their_mean_size": 12.5}, "PBEsol against r²SCAN": {"on_each_member's_sign": {"agree": 2, "disagree": 0}, "on_each_pair's_order": {"agree": 1, "disagree": 0}, "mean_difference": -0.055, "mean_absolute_difference_as_percent_of_the_mean_size": 6.5, "mean_absolute_difference_in_changes_between_members_as_percent_of_their_mean_size": 18.8}}}]}